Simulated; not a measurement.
{"fragment": "CH2C(O)CHC", "formula": "C4H3O", "face": "Mo(110)", "about": "Part of a network of reactions for the thermal atomic layer deposition of Mo on itself. The slab was cut from the crystal at rev-vdW-DF2's lattice (a = 3.149 Å), and is 6.7 Å thick, with its lowest 50% of atoms held. In rev-vdW-DF2's tests of this slab with Cl, CO and an adatom, a finer k-mesh than the energies' moved an energy of adsorption by up to 0.03 eV (1.5%), a wider cell (where the site was the same) by 0.02 eV (0.8%), and more held layers by 0.02 eV (0.9%), where the percentages are of those energies' mean size. ", "method": "Plane-wave PAW DFT. rev-vdW-DF2 made the structures and vibrations, from starts that learned potentials proposed, and r²SCAN+rVV10, optB88-vdW and RPBE are single points on those structures. optB88-vdW is close kin to rev-vdW-DF2, so their agreement shows little, and RPBE has no dispersion, so it binds large fragments too weakly. A star marks what is adsorbed. Each fragment is alone in its cell on a clean face, where a film that grows is crowded and rough. Energies are electronic, with no zero-point energy unless they say so. The slab is Mo64, with its lowest 32 atoms held, in a cell of 1.12 nm² by 22.5 Å, with a dipole correction. Its k-mesh is 2×2 shifted for structures and 3×3 for energies, which are extrapolated from a Gaussian smearing of 0.2 eV. Each energy had a search for lower electronic states. rev-vdW-DF2's also tested for a magnet, and the other methods have spin only where it found one. Free molecules and solids were relaxed in rev-vdW-DF2 too, in cells and meshes of their own, and each method has one cutoff for them and the slab. Atoms count as bonded within 1.22 times the sum of their covalent radii plus 0.1 Å, and hollows of different stacking aren't told apart. Wavenumbers are with the slab held still, so by the reduced mass the stretch of a bond to one of its atoms is too low, by up to about half where that atom is much the lighter.", "search": "The learned potential PET-MAD relaxed 112 starts, which were made by docking it at random sites. It then tried 96 changes to the lowest. Another learned potential relaxed 144 more starts. DFT relaxed 5 of the proposed structures.", "known_errors": ["Against 9 binding energies of H, O and small molecules on Ru, Rh and Ir, derived from measurements, the mean absolute error was 0.33 eV (29% of the mean size) in rev-vdW-DF2, 0.49 (43%) in r²SCAN+rVV10, 0.33 (29%) in optB88-vdW and 0.29 (25%) in RPBE. In rev-vdW-DF2, all of them were too strong. RPBE's error is mostly that of NH₃ and two alkanes, which it binds too weakly or not at all. In rev-vdW-DF2, 7 differences between them of over 0.2 eV (0.61 on average) were 25% off, and 100% had the right sign. So rev-vdW-DF2 missed our pass mark (0.2 eV and 25%, with differences under 50% off and 85% right in sign). Trends between faces are barely tested. No measured case had a halogen, a precursor or a large ligand, or was on Mo or a compound.", "A random 75 early fragments were searched again, about three times as hard and from another seed. In rev-vdW-DF2 that found a state over 0.1 eV lower (3% of a mean formation energy) in 6 of them, by at most 0.8 eV. The larger ones among them had had about 50 to 65 starts on PET-MAD, where later ones have 112."], "first_starts_that_became_something_else_on_PET-MAD": {"cyclo[C(CH2)(O)CCH]*": 1}, "formation_energy_eV": {"reaction": "4 CH4(g) + H2O(g) → CH2C(O)CHC* + 7.5 H2(g)", "rev-vdW-DF2": 2.43, "r²SCAN+rVV10": 2.77, "optB88-vdW": 2.46, "RPBE": 4.29, "range": "1.86 eV, 62% of their mean size (0.34 eV without RPBE)", "signs": "agree"}, "in_rev-vdW-DF2": {"bonded": "C to 3 Mo; C to 2 Mo (×2); C to 1 Mo; O to 2 Mo", "bonds_to_the_slab_Å": {"C1–Mo(s)": [2.09, 2.13, 2.16], "C2–Mo(s)": [2.51, 2.52], "C4–Mo(s)": [2.25], "C5–Mo(s)": [2.35, 2.64], "O8–Mo(s)": [2.12, 2.2]}, "own_bonds_Å": {"C1–C2": 1.46, "C2–H3": 1.1, "C2–C4": 1.46, "C4–C5": 1.44, "C5–H6": 1.11, "C5–H7": 1.09, "C4–O8": 1.37}, "bader_charge_e": -1.86, "bader_charges_e": {"C1": -0.84, "C2": -0.17, "H3": 0.06, "C4": 0.39, "C5": -0.28, "H6": 0.02, "H7": 0.05, "O8": -1.1}, "work_function_eV": {"clean": 4.84, "with_it": 4.52}, "d_band_centre_of_the_bonded_atoms_when_clean_eV": -0.21, "largest_move_of_a_slab_atom_Å": 0.2, "wavenumbers_cm-1": "156 189 280 301 318 360 421 449 538 565 644 656 758 844 901 947 1091 1184 1215 1295 1384 2845 2990 3067", "poses_and_their_eV_above_it_on_the_structures_mesh": [["C to 3 Mo; C to 2 Mo (×2); C to 1 Mo; O to 2 Mo", 0.0], ["C to 3 Mo; C to 1 Mo (×3); O to 2 Mo", 0.12], ["C to 3 Mo; C to 1 Mo (×2); C to 2 Mo; O to 1 Mo", 0.38], ["C to 3 Mo; C to 2 Mo; C to 1 Mo (×2); O to 2 Mo", 0.46]], "structure_Å": "C1 0.00 0.00 1.33; C2 1.17 -0.51 2.03; H3 1.74 0.09 2.76; C4 1.37 -1.95 2.05; C5 2.63 -2.63 2.18; H6 2.55 -3.72 2.37; H7 3.42 -2.15 2.76; O8 0.28 -2.69 1.66; Mo(s) -1.38 1.01 0.13; Mo(s) -0.63 -1.63 0.07; Mo(s) 1.36 1.00 0.03; Mo(s) 2.40 -1.55 0.10; Mo(s) 3.22 -4.13 0.09; Mo(s) 0.47 -4.17 0.04"}, "run_times": ["a search for a fragment's poses with the learned potential PET-MAD (72 atoms): 400 s on 16 vCPUs (AMD EPYC).", "relaxations with a learned potential, and not DFT (72 atoms): 15 s on one shared H100.", "rev-vdW-DF2 relaxation of a slab, 6 runs (64 to 72 atoms): 29 to 166 s each on 16 vCPUs (AMD EPYC, Intel Xeon).", "rev-vdW-DF2 single point on a slab, with a search for lower electronic states, 3 runs (64 to 72 atoms): 19 to 285 s each on 16 vCPUs (AMD EPYC).", "r²SCAN+rVV10 single point on a slab, with a search for lower electronic states, 2 runs (64 to 72 atoms): 123 to 861 s each on 16 vCPUs (AMD EPYC, Intel Xeon).", "optB88-vdW single point on a slab, with a search for lower electronic states, 2 runs (64 to 72 atoms): 37 to 79 s each on 16 vCPUs (AMD EPYC, Intel Xeon).", "RPBE single point on a slab, with a search for lower electronic states, 2 runs (64 to 72 atoms): 32 to 174 s each on 16 vCPUs (AMD EPYC, Intel Xeon).", "rev-vdW-DF2 force constants of an adsorbate by finite differences in the DFT code, 2 runs (72 atoms): 383 to 1,136 s each on 16 vCPUs (AMD EPYC, Intel Xeon)."]}